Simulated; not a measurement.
{"formula": "Mn6Zn2CN", "space_group": "P4/mmm", "property": "plasma frequency and Fermi velocity", "method": {"name": "r²SCAN", "program": "The DFT code and BoltzTraP2 26.3.1", "known_error": "In our tests on 28 metals, its plasma frequencies missed the measured ones by 13% in the median and were mostly too high, most of all in the magnets Fe and FeSn, at 1.7 and 2.6 times the measured."}, "notes": ["BoltzTraP2 interpolated the bands from 165 irreducible k-points. The sums over the Fermi surface are at 300 K, without spin–orbit coupling. The plasma frequency is Drude's, unscreened. All electrons are taken to have one mean free path λ, which isn't calculated. Correlations that make electrons heavier are left out.", "These are the figures of the magnetic order that is given, and can change much with that order.", "The remaining notes are on the crystal's structure and ground state.", "r²SCAN can give a metal moments that are too large, or that the real one lacks, and can choose the wrong order.", "r²SCAN's large moments on Mn made several metals' volumes over 5% too large in our tests."], "caution": "The crystal's structure or ground state is in some doubt; see the notes after the results.", "values": {"plasma_frequency_eV": 3.11, "rms_fermi_velocity_1e5_m_per_s": 3.58, "resistivity_times_mean_free_path_1e-16_ohm_m2": 20.0, "lowest_plasma_frequency_eV": 2.62, "highest_plasma_frequency_eV": 3.33, "resistivity_times_mean_free_path_along_best_axis_1e-16_ohm_m2": 17.5, "resistivity_times_mean_free_path_along_worst_axis_1e-16_ohm_m2": 28.3, "spin_polarisation_of_current_percent": 54}, "structure": {"cell": {"a": 3.991, "c": 7.864}, "sites": [["Mn", "2e", 0, 0.5, 0.5], ["Mn", "2f", 0, 0.5, 0], ["Mn", "2g", 0, 0, 0.2505], ["Zn", "2h", 0.5, 0.5, 0.2379], ["C", "1a", 0, 0, 0], ["N", "1b", 0, 0, 0.5]], "relaxed_in": "r²SCAN", "starting_structure": "a calculated one from the Materials Project"}, "ground_state": {"method": "r²SCAN", "program": "dft", "energy_above_hull_meV_per_atom": 0, "magnetic_order": "ferrimagnetic", "kind_of_order_is_decided_in_this_method": false}, "notes_on_the_results": {"notes": ["The plasma frequency is 3.33 eV in the ab plane and 2.62 along c, with a root mean square of 3.11.", "The resistivity times λ is 17.5 × 10⁻¹⁶ Ω m² in the ab plane and 28.3 along c, with a harmonic mean of 20.0.", "The mean plasma frequency is 2.73 eV for the majority spin and 1.49 eV for the minority spin, which add in squares. In these sums the two spins have 0.21 and 0.15 states per eV and atom, with root-mean-square velocities of 4.14 and 2.64 × 10⁵ m/s. With one relaxation time, the current's spin polarisation is 54%, in favour of the majority spin.", "The remaining notes are on the crystal's structure and ground state.", "The magnetic order is undecided, since the lowest states are too close to rank with confidence."]}, "run_times": {"this_property": ["r²SCAN single point with band energies, 3 runs (10 atoms, 784 k-points, spin-polarised): from 12 s (bands at 165 k-points) to 21 s (bands at 320 k-points) on 16 vCPUs (AMD EPYC), summing to 46 s.", "BoltzTraP2, band interpolation and Boltzmann transport, 2 runs (10 atoms, 9 bands): 7 s (72 irreducible k-points) and 7 s (165 irreducible k-points) on 4 vCPUs (AMD EPYC).", "Together these used 13 vCPU-minutes."]}}